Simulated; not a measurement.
{"formula": "Sr3ScCrO6", "space_group": "R-3c", "property": "pair of antisites", "of": {"defect": "Cr and Sc on each other's sites", "charge": 0}, "method": {"name": "r²SCAN+U (U = 1 eV on Cr) supercell, relaxed in a fixed cell", "program": "dft", "known_error": "It wasn't checked against measurement; in our tests larger cells changed it by up to 0.52 eV, and may change it by more where the two atoms aren't neighbours or leave their sites."}, "notes": ["Two nearby atoms of unlike elements, from among Cr, Sc and Sr, were exchanged in an antiferromagnetic supercell of 88 atoms that repeats every 10.9 Å, and all atoms were relaxed in the fixed cell.", "Only the neutral defect was calculated, though in a crystal with a gap a charged one may cost less.", "The remaining notes are on the crystal's structure and ground state.", "In our tests on oxides, the gap in r²SCAN with a U missed measured ones by 0.5 eV on average, and was about as often too wide as too narrow.", "r²SCAN+U can choose the wrong magnetic order, or give one to a crystal that really has none."], "caution": "Some of these results are doubtful; see the notes after them.", "structure": {"cell": {"a": 9.696, "c": 10.926}, "sites": [["Sr", "18e", 0.3659, 0, 0.25], ["Sc", "6a", 0, 0, 0.25], ["Cr", "6b", 0, 0, 0], ["O", "36f", 0.0194, 0.1698, 0.3846]], "relaxed_in": "r²SCAN+U (U = 1 eV on Cr)", "starting_structure": "a calculated one from the Materials Cloud three-dimensional crystals database, as copied in the data set Massive Atomic Diversity"}, "values": {"energy_to_exchange_two_nearby_atoms_eV": 1.51}, "ground_state": {"method": "r²SCAN+U", "program": "dft", "energy_above_hull_meV_per_atom": 0, "magnetic_order": "antiferromagnetic"}, "notes_on_the_results": {"notes": ["The cheapest pair is Cr–Sc (2.73 Å), whose exchange takes 1.51 eV.", "The mean distance to the atoms that were nearest to each site goes from 2.01 to 2.08 Å with Sc on Cr's site (6 O) and from 2.14 to 2.08 Å with Cr on Sc's site (6 O).", "The exchanged atoms' moments: Cr +2.4 μB, against +2.4 on its own site. Each is counted in a sphere whose size follows the atom's shortest bond, so part of a change can come from that. The crystal's gap in r²SCAN+U is 3.31 eV, and the swap leaves 2.0 empty states in it, about 2.9 eV above the valence band.", "With a U, electrons can settle in several states. Those beside the swap weren't fully searched, and no start moved an electron between atoms, so a lower state may have been missed.", "A learned potential (PET-OMat) gave DFT its first guess, and found no other low minimum by pushing the atoms around this pair, leaving aside any in which it goes back. Further pairs were relaxed only with that potential, which puts Sc–Sr (3.58 Å), Sc–Sr (3.55 Å) and Cr–Sr (3.22 Å) higher, though it can misrank them."]}, "run_times": {"this_property": ["The learned potential PET-OMat, relaxations of a supercell with an antisite pair (88 atoms, 4 defect positions): 43 s on 16 vCPUs (AMD EPYC).", "r²SCAN+U relaxation in a fixed cell, 2 runs (88 atoms, 4 k-points, spin-polarised): 46 s (4 steps) and 60 s (5 steps) on 16 vCPUs (AMD EPYC).", "r²SCAN+U single point, 5 runs (spin-polarised): from 11 s (22 atoms, 108 k-points) to 88 s (88 atoms, 3×3×3 k-mesh) on 16 vCPUs, summing to 3.6 min.", "r²SCAN+U single point (22 atoms, 16 k-points, spin-polarised): 13 s on 4 vCPUs (AMD EPYC).", "Together these used 98 vCPU-minutes.", "Its runs, timed or not, include those on the perfect crystal."]}}